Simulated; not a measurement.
{"formula": "HgTe", "space_group": "F-43m", "property": "the elastic constants, and the bulk, shear and Young's moduli", "method": {"name": "small strains, starting from the crystal as relaxed in OFR2", "program": "VASP 6.6.1", "run_in": "OFR2", "as_run": ["VASP strained the relaxed crystal, in OFR2."], "in_general": "The cell is strained slightly along each independent direction, its atoms are relaxed, and the elastic constants are read from the stresses, in the ground state's own method and magnetic order. The moduli are Hill's means for a dense polycrystal at 0 K. They say how a perfect crystal gives at first, and nothing of when it yields or breaks. Our DFT code, VASP or ABINIT gives the forces and stresses, and our own scripts fit the constants to them. Outside our DFT code they also relax the atoms, and they correct VASP's stress for its cutoff."}, "notes": ["VASP strained the relaxed crystal, in OFR2."], "values": {"bulk_modulus_in_GPa": 42, "shear_modulus_in_GPa": 13, "Young's_modulus_in_GPa": 36}, "structure": {"cell": {"a": 6.516}, "sites": [["Hg", "4a", 0, 0, 0], ["Te", "4c", 0.25, 0.25, 0.25]], "relaxed_in": "OFR2", "starting_structure": "a measured one from the Crystallography Open Database"}, "notes_on_the_results": {"notes": ["Elastic constants in GPa (atoms relaxed under strains of about 2%): C₁₁ = 52.0, C₁₂ = 37.4, C₄₄ = 19.8.", "A polycrystal, by Hill's mean: bulk modulus 42.3 GPa, shear modulus 13.3 GPa, Young's modulus 36.0 GPa, Poisson's ratio 0.36."]}, "run_times": {"this_calculation": ["The learned potential PET-OMat, finite-difference Hessian to precondition DFT's relaxation, 2 runs (2 atoms): 12 to 15 s each on 4 vCPUs (Intel Xeon).", "VASP, OFR2 relaxation in a fixed cell for the elastic constants, 2 runs (2 atoms, 18×18×18 k-mesh, 3 steps): 11 to 12 min each on 32 vCPUs (AMD EPYC).", "Together these used 12 vCPU-hours."]}}